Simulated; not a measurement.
{"material": "amorphous Si₀.₆Al₀.₄O₁.₈ on 4H-SiC", "family": "amorphous insulators on GaN and silicon carbide", "design": {"channel": "4H-SiC", "host": "Si", "guest": "Al", "share": 0.4, "nitrogen": 0}, "what": "one cell of amorphous Si₀.₆Al₀.₄O₁.₈", "formula": "Al16O72Si24", "method": "Quenched from the melt with the learned potential PET-MAD, which also gave the vibrations, and relaxed with its cell in r²SCAN (our DFT code). The gap with vibrations is from one snapshot, so its difference from the gap at rest is noisy. A gap is at Γ. It passes over one filled level for every 20 anions, and up to as many empty ones that are spread over fewer than ten atoms. The optical permittivity is from r²SCAN in VASP.", "check_against_measurements": {"summary": "Barriers for holes were compared with 18 photoemission values from three groups, mostly of simple oxides on GaN. A change of insulator within one group's values was 0.63 eV off, against 1.03 eV for predicting no change, but among the metal oxides alone it was hardly better than predicting no change. Barriers for electrons failed the same check (1.6 eV off, no better than no change), and oxynitrides, the interface's own dipole and the other properties are unchecked.", "properties": {"barrier for holes": {"bar": "missed, with an error in a change of 0.63 eV, where 0.5 was allowed and predicting no change gives 1.03", "least_change_taken_as_resolved": "0.65 eV"}}, "failed": {"barrier for electrons": "an error in a change of 1.63 eV, against a bar of 0.50 and 1.60 for predicting no change"}}, "known_limit": "Against 12 measured cases on GaN and SiC, ten of this method's conduction edges were within about 0.8 eV, as often high as low. MgO's was about 3 eV too low, and that of an oxide of Al and Ti 1.5 eV too high. So a change in the barrier for electrons between insulators was no better than predicting none.", "caveats": ["By our own rule, a cell is partly crystallised if its cations' strongest Bragg peak is over half a perfect crystal's. Glassy ones have 0.15 to 0.4 of it, and some lie between.", "The hybrid's gaps of these glasses can miss those of real films by about 2 eV either way. Silica's is 9.9 eV against a measured 8.9 (Afanas'ev and Stesmans, 2000), and MgO's barriers on GaN are 2.3 eV for holes and 0.1 for electrons, against a measured 1.2 and 2.8 (Supardan and colleagues, 2019)."], "quench_ps": 13.8, "partly_crystallised": false, "density_g_cm3": 2.245, "optical_permittivity_zz": 2.175, "gap_ev": {"r2scan": 4.944, "hse06": 6.05, "dielectric_dependent_pbe0": 8.983, "dielectric_dependent_pbe0_with_vibrations": 8.829}, "cations": {"Al": {"anions_around": 4.062, "median_bond_angstrom": 1.77}, "Si": {"anions_around": 4.0, "median_bond_angstrom": 1.612}}, "largest_force_left_ev_angstrom": 0.054, "structure_from_learned_potential": {"lattice_angstrom": [[11.839, 0.0, 0.0], [0.0, 11.839, 0.0], [0.0, 0.0, 11.839]], "sites_fractional": [["Al", 0.7343, 0.5473, 0.5868], ["O", 0.7042, 0.836, 0.7999], ["Si", 0.8535, 0.3132, 0.8222], ["O", 0.2377, 0.3499, 0.1896], ["Si", 0.5443, 0.5208, 0.1281], ["Al", 0.0539, 0.3287, 0.4588], ["Al", 0.1131, 0.1929, 0.9801], ["O", 0.8677, 0.2689, 0.9479], ["O", 0.691, 0.2224, 0.6037], ["O", 0.2312, 0.5342, 0.0648], ["O", 0.7172, 0.3391, 0.7966], ["Si", 0.3516, 0.0115, 0.3262], ["Si", 0.8018, 0.1383, 0.6511], ["O", 0.6785, 0.5928, 0.84], ["O", 0.3306, 0.7233, 0.9095], ["O", 0.3164, 0.975, 0.2034], ["O", 0.2608, 0.0062, 0.4245], ["Si", 0.1509, 0.4255, 0.0993], ["O", 0.4704, 0.9571, 0.3673], ["Al", 0.9799, 0.595, 0.2214], ["O", 0.0801, 0.9489, 0.2064], ["O", 0.3949, 0.3711, 0.3681], ["Al", 0.8772, 0.5215, 0.4068], ["Si", 0.3031, 0.6089, 0.154], ["O", 0.9054, 0.901, 0.7041], ["O", 0.8364, 0.999, 0.8917], ["O", 0.4449, 0.2721, 0.9095], ["O", 0.1602, 0.0799, 0.6444], ["O", 0.201, 0.8828, 0.0209], ["O", 0.8653, 0.124, 0.5338], ["Si", 0.9853, 0.8561, 0.177], ["Si", 0.3843, 0.2466, 0.4183], ["O", 0.7356, 0.0362, 0.706], ["O", 0.0179, 0.0862, 0.0127], ["O", 0.8786, 0.8826, 0.2587], ["Si", 0.154, 0.6678, 0.6321], ["Al", 0.1452, 0.5724, 0.4007], ["O", 0.7726, 0.4861, 0.0213], ["Si", 0.9094, 0.0077, 0.0048], ["O", 0.0804, 0.7763, 0.6062], ["O", 0.643, 0.2328, 0.0214], ["O", 0.8101, 0.3035, 0.1811], ["Si", 0.2063, 0.1296, 0.7608], ["Al", 0.1927, 0.1048, 0.5067], ["O", 0.629, 0.4629, 0.2134], ["O", 0.5163, 0.2824, 0.7092], ["Al", 0.8296, 0.2608, 0.3232], ["Si", 0.3855, 0.9752, 0.8461], ["Si", 0.6661, 0.5446, 0.9628], ["Si", 0.4362, 0.2073, 0.7905], ["O", 0.1541, 0.4201, 0.3956], ["Al", 0.1923, 0.9891, 0.1218], ["O", 0.6423, 0.4408, 0.6114], ["O", 0.934, 0.8829, 0.0497], ["Si", 0.7349, 0.7413, 0.4943], ["Si", 0.63, 0.1781, 0.4764], ["Al", 0.7832, 0.2188, 0.0566], ["O", 0.2201, 0.1393, 0.084], ["Si", 0.605, 0.9471, 0.3872], ["O", 0.6901, 0.6867, 0.6212], ["O", 0.67, 0.9853, 0.2756], ["O", 0.8858, 0.1151, 0.3235], ["O", 0.8544, 0.7954, 0.5042], ["O", 0.6397, 0.8213, 0.4365], ["O", 0.3315, 0.7366, 0.1239], ["O", 0.208, 0.6196, 0.5167], ["O", 0.4995, 0.2107, 0.4807], ["O", 0.9147, 0.3635, 0.395], ["O", 0.2472, 0.5778, 0.2822], ["O", 0.1162, 0.3368, 0.0082], ["O", 0.0081, 0.9667, 0.4776], ["O", 0.274, 0.2282, 0.4915], ["O", 0.3139, 0.2145, 0.7352], ["O", 0.6402, 0.0429, 0.4823], ["Si", 0.9857, 0.4663, 0.6651], ["O", 0.4899, 0.6883, 0.7529], ["O", 0.0202, 0.7247, 0.1773], ["Si", 0.3169, 0.8169, 0.0082], ["Si", 0.7971, 0.932, 0.7773], ["O", 0.1162, 0.1941, 0.8352], ["O", 0.4097, 0.9164, 0.9698], ["O", 0.2634, 0.6887, 0.7099], ["O", 0.5526, 0.4395, 0.0054], ["O", 0.8188, 0.0745, 0.0994], ["O", 0.5999, 0.6256, 0.0558], ["O", 0.0635, 0.1762, 0.4411], ["O", 0.6985, 0.2447, 0.3835], ["O", 0.7487, 0.6064, 0.4447], ["O", 0.4209, 0.5396, 0.1762], ["O", 0.0697, 0.57, 0.6881], ["Al", 0.3192, 0.2195, 0.1626], ["Si", 0.368, 0.7412, 0.7775], ["O", 0.004, 0.5959, 0.3744], ["O", 0.2616, 0.0334, 0.8442], ["O", 0.8786, 0.2125, 0.7318], ["O", 0.4468, 0.2762, 0.1225], ["Al", 0.8078, 0.006, 0.2374], ["O", 0.8463, 0.5355, 0.2539], ["Al", 0.6325, 0.7146, 0.7627], ["Al", 0.7685, 0.4493, 0.1652], ["Si", 0.6382, 0.3306, 0.6866], ["Al", 0.2766, 0.4274, 0.3111], ["O", 0.9246, 0.4232, 0.7813], ["O", 0.3666, 0.1593, 0.3028], ["O", 0.3848, 0.8764, 0.7522], ["O", 0.8791, 0.5094, 0.577], ["Al", 0.9668, 0.8597, 0.5772], ["O", 0.4743, 0.0763, 0.8118], ["O", 0.0432, 0.3653, 0.5976], ["Si", 0.9577, 0.0836, 0.4421], ["Si", 0.5253, 0.2954, 0.0154], ["O", 0.0483, 0.478, 0.1683]]}, "structure_after_r2scan": {"lattice_angstrom": [[11.91, -0.314, -0.126], [-0.314, 11.644, 0.292], [-0.126, 0.292, 12.056]], "sites_fractional": [["Al", 0.7451, 0.5496, 0.5809], ["O", 0.7132, 0.8223, 0.7999], ["Si", 0.8484, 0.3105, 0.8188], ["O", 0.2308, 0.344, 0.1982], ["Si", 0.5457, 0.5225, 0.1263], ["Al", 0.0536, 0.3321, 0.4634], ["Al", 0.1139, 0.19, 0.9806], ["O", 0.856, 0.2712, 0.946], ["O", 0.6903, 0.2168, 0.6017], ["O", 0.2304, 0.5339, 0.0696], ["O", 0.7159, 0.3352, 0.7858], ["Si", 0.3463, 0.006, 0.3352], ["Si", 0.8021, 0.1364, 0.6487], ["O", 0.6752, 0.5823, 0.8396], ["O", 0.3262, 0.7276, 0.9051], ["O", 0.3108, 0.9666, 0.2159], ["O", 0.2566, 0.9979, 0.4315], ["Si", 0.1474, 0.4209, 0.1043], ["O", 0.4666, 0.9553, 0.374], ["Al", 0.9815, 0.5849, 0.2197], ["O", 0.076, 0.9421, 0.2002], ["O", 0.3955, 0.3705, 0.3654], ["Al", 0.8823, 0.5236, 0.4073], ["Si", 0.3097, 0.6078, 0.1533], ["O", 0.917, 0.9069, 0.7201], ["O", 0.8244, 0.0012, 0.8923], ["O", 0.4518, 0.2803, 0.8997], ["O", 0.1545, 0.082, 0.6469], ["O", 0.2055, 0.8794, 0.0235], ["O", 0.8696, 0.1312, 0.5361], ["Si", 0.9727, 0.8527, 0.1754], ["Si", 0.3858, 0.2419, 0.4176], ["O", 0.7391, 0.023, 0.6968], ["O", 0.0048, 0.0927, 0.0109], ["O", 0.8734, 0.879, 0.2599], ["Si", 0.1584, 0.677, 0.6276], ["Al", 0.1556, 0.5797, 0.3978], ["O", 0.7712, 0.4891, 0.0276], ["Si", 0.8949, 0.0117, 0.0062], ["O", 0.0825, 0.7847, 0.6169], ["O", 0.6353, 0.2363, 0.0302], ["O", 0.8076, 0.3016, 0.1825], ["Si", 0.206, 0.1289, 0.7605], ["Al", 0.1859, 0.0941, 0.5083], ["O", 0.6262, 0.4596, 0.2124], ["O", 0.514, 0.2893, 0.6955], ["Al", 0.8316, 0.2612, 0.3241], ["Si", 0.3899, 0.9789, 0.8398], ["Si", 0.6661, 0.5453, 0.9658], ["Si", 0.436, 0.2172, 0.7845], ["O", 0.1612, 0.4251, 0.4058], ["Al", 0.1949, 0.978, 0.1254], ["O", 0.6526, 0.436, 0.5923], ["O", 0.9156, 0.8835, 0.0527], ["Si", 0.738, 0.7493, 0.497], ["Si", 0.631, 0.1778, 0.4745], ["Al", 0.7763, 0.2219, 0.0588], ["O", 0.2173, 0.1329, 0.0855], ["Si", 0.6013, 0.9473, 0.3888], ["O", 0.6922, 0.681, 0.6194], ["O", 0.6667, 0.9872, 0.2783], ["O", 0.8824, 0.1132, 0.3288], ["O", 0.8512, 0.8183, 0.5199], ["O", 0.6379, 0.82, 0.4382], ["O", 0.3421, 0.7378, 0.1175], ["O", 0.2052, 0.6461, 0.5086], ["O", 0.5025, 0.2074, 0.4766], ["O", 0.9182, 0.3635, 0.3975], ["O", 0.2556, 0.5778, 0.2806], ["O", 0.1149, 0.334, 0.0125], ["O", 0.0161, 0.9777, 0.4898], ["O", 0.2794, 0.2168, 0.4919], ["O", 0.3121, 0.2218, 0.7338], ["O", 0.6416, 0.0412, 0.481], ["Si", 0.9895, 0.4634, 0.6608], ["O", 0.4898, 0.6884, 0.7582], ["O", 0.0057, 0.7213, 0.1713], ["Si", 0.3187, 0.8182, 0.0026], ["Si", 0.8021, 0.9282, 0.7805], ["O", 0.1242, 0.1882, 0.8393], ["O", 0.4131, 0.9213, 0.9646], ["O", 0.2699, 0.6916, 0.7041], ["O", 0.5504, 0.443, 0.0073], ["O", 0.8108, 0.0741, 0.1002], ["O", 0.6069, 0.6297, 0.0524], ["O", 0.0656, 0.1832, 0.4393], ["O", 0.7018, 0.2496, 0.3838], ["O", 0.7633, 0.6203, 0.4445], ["O", 0.4245, 0.539, 0.172], ["O", 0.0783, 0.5681, 0.6801], ["Al", 0.3117, 0.2176, 0.1669], ["Si", 0.372, 0.7436, 0.7773], ["O", 0.0137, 0.5923, 0.3679], ["O", 0.265, 0.0263, 0.835], ["O", 0.8735, 0.2093, 0.7355], ["O", 0.4342, 0.2755, 0.1127], ["Al", 0.8043, 0.0032, 0.2395], ["O", 0.8455, 0.5297, 0.2584], ["Al", 0.634, 0.7044, 0.7583], ["Al", 0.7634, 0.4472, 0.1686], ["Si", 0.6404, 0.3273, 0.675], ["Al", 0.274, 0.4232, 0.3157], ["O", 0.9255, 0.4224, 0.7754], ["O", 0.3635, 0.1564, 0.3051], ["O", 0.3959, 0.8816, 0.75], ["O", 0.8862, 0.5092, 0.5708], ["Al", 0.9712, 0.8691, 0.5947], ["O", 0.4771, 0.0869, 0.8066], ["O", 0.0412, 0.3613, 0.5994], ["Si", 0.9567, 0.0895, 0.4471], ["Si", 0.5198, 0.2966, 0.0138], ["O", 0.0469, 0.4698, 0.1701]]}, "run_times": ["r²SCAN and HSE06 on the channel's crystal in our DFT code (8 atoms): 8 s on 16 vCPUs (Intel Xeon).", "melt, quench and vibrations of the glass with PET-MAD, 6 runs (112 atoms): 2,626 to 3,510 s each on 4 vCPUs (AMD EPYC).", "r²SCAN relaxation of the glass in our DFT code, 6 runs (112 atoms): 91 to 248 s each on 16 vCPUs (AMD EPYC, Intel Xeon).", "levels of the glass in our DFT code, once with HSE06 and twice with dielectric-dependent PBE0, 6 runs (112 atoms): 170 to 353 s each on 16 vCPUs (AMD EPYC, Intel Xeon).", "melt and quench of the insulator on the channel with PET-MAD, 10 runs (292 atoms): 767 to 2,076 s each on 16 vCPUs (AMD EPYC, Intel Xeon).", "r²SCAN relaxation of the stack in our DFT code, 10 runs (388 atoms): 152 to 309 s each on 16 vCPUs (AMD EPYC)."]}